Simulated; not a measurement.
{"formula": "YHfZn17", "space_group": "R3m", "property": "electric field gradients and quadrupole couplings", "method": {"name": "r²SCAN", "program": "dft", "known_error": "In our tests on 74 crystals, 83 quadrupole couplings of various elements lay typically 10% from the measured ones, and within 25% four times in five, though small ones can be far off."}, "notes": ["The gradients are for atoms at rest. Vzz is the tensor's principal value of largest size. A coupling is the size of eQVzz/h, for the isotope's tabulated quadrupole moment Q (Stone, IAEA, INDC(NDS)-0833, 2021). A site's number counts its element's sites in the structure's order.", "Spin–orbit coupling is left out, which can move the gradients at and beside Hf. In our tests it moved some heavy elements' by next to nothing, and Bi's in Bi₂Se₃ by over half."], "caution": "Some of these results are doubtful; see the notes after them.", "values": {"sites": {"Y": {"Vzz_1e21_V_per_m2": 0.58, "asymmetry": 0.0}, "Hf": {"Vzz_1e21_V_per_m2": 0.24, "asymmetry": 0.0, "isotope": "177Hf", "quadrupole_coupling_size_MHz": 19.4, "highest_NQR_line_MHz": 4.16}, "Zn1": {"Vzz_1e21_V_per_m2": -3.58, "asymmetry": 0.0, "Vzz_axis": "along c (towards a neighbouring Zn)", "isotope": "67Zn", "quadrupole_coupling_size_MHz": 10.6, "highest_NQR_line_MHz": 3.17}, "Zn2": {"Vzz_1e21_V_per_m2": -2.79, "asymmetry": 0.0, "Vzz_axis": "along c (towards a neighbouring Zn)", "isotope": "67Zn", "quadrupole_coupling_size_MHz": 8.22, "highest_NQR_line_MHz": 2.47}, "Zn3": {"Vzz_1e21_V_per_m2": 1.83, "asymmetry": 0.19, "Vzz_axis": "along c", "isotope": "67Zn", "quadrupole_coupling_size_MHz": 5.38, "highest_NQR_line_MHz": 1.6}, "Zn4": {"Vzz_1e21_V_per_m2": -1.0, "asymmetry": 0.71, "Vzz_axis": "at 33° to its shortest bond (to Zn)", "isotope": "67Zn", "quadrupole_coupling_size_MHz": 2.96, "highest_NQR_line_MHz": 0.821}, "Zn5": {"Vzz_1e21_V_per_m2": 1.26, "asymmetry": 0.6, "Vzz_axis": "at 85° to its shortest bond (to Zn)", "isotope": "67Zn", "quadrupole_coupling_size_MHz": 3.7, "highest_NQR_line_MHz": 1.05}, "Zn6": {"Vzz_1e21_V_per_m2": -3.15, "asymmetry": 0.77, "Vzz_axis": "at 43° to its shortest bond (to Zn)", "isotope": "67Zn", "quadrupole_coupling_size_MHz": 9.29, "highest_NQR_line_MHz": 2.55}}}, "structure": {"cell": {"a": 8.763, "c": 12.851}, "sites": [["Y", "3a", 0, 0, -0.0005], ["Hf", "3a", 0, 0, 0.3322], ["Zn", "3a", 0, 0, 0.5599], ["Zn", "3a", 0, 0, 0.7601], ["Zn", "9b", 0.1662, 0.8338, 0.1482], ["Zn", "9b", 0.17, 0.83, 0.4992], ["Zn", "9b", 0.1765, 0.8235, 0.8452], ["Zn", "18c", 0.0355, 0.3658, 0.331]], "relaxed_in": "r²SCAN", "starting_structure": "a calculated one from the Alexandria database"}, "ground_state": {"method": "r²SCAN", "program": "dft", "energy_above_hull_meV_per_atom": 12, "magnetic_order": "none"}, "notes_on_the_results": {"notes": ["At Zn4, a coarser mesh of k-points changes the gradient by 8%.", "At Zn5, a coarser mesh of k-points changes the gradient by 6%.", "At Y and Hf, a coarser mesh of k-points may change the gradient by up to a quarter, or by 0.04 × 10²¹ V/m² where it is small."]}, "run_times": {"this_property": ["r²SCAN single point with electric field gradients, 2 runs (19 atoms): 30 s (400 k-points) and 38 s (704 k-points) on 16 vCPUs (AMD EPYC)."]}}